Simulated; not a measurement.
{"formula": "GeAs4Te7", "space_group": "P-3m1", "property": "Seebeck coefficient against doping and temperature", "of": {"carriers": "electrons"}, "method": {"name": "Boltzmann equation at a constant relaxation time, on r²SCAN's bands with spin–orbit coupling and without rVV10", "program": "The DFT code and BoltzTraP2 26.3.1", "known_error": "In our tests on six undoped semimetals at 300 K, it had the wrong sign in four, and missed the measured coefficients by 9 to 177 μV/K. In later tests with the DFT code on ScAs and WSi₂, whose bands overlap by over 1 eV, it had the right signs, and missed their small coefficients by up to 7 μV/K. In our tests on 18 doped crystals with gaps under 1 eV in r²SCAN, it missed 76 measured coefficients by 24 μV/K in the median, and nine in ten by under 100. Our checks add no k-points between the lines that a note describes, so a value can occasionally be off by several times what they show, above all where many bands cross near an edge, as in a supercell."}, "notes": ["Each mass is that of one parabolic band with as many electrons and the same conductivity or Seebeck coefficient. Those are of the electrons alone, and count the undoped crystal's own among them.", "The values without an axis are for grains of all orientations side by side.", "While one sign of carrier conducts, the coefficient depends on how the relaxation time changes with energy, and not on its length. The second set of values has scattering in proportion to the density of states, which in doped crystals missed measurements by more, nearly always falling short, and sometimes had the wrong sign.", "The highest power factor is sought among the dopings of 10¹⁷ to 10²¹ per cm³ that give the coefficient the carriers' own sign, and leave the Fermi level within 0.5 eV of the gap.", "Doping only moves the Fermi level in the static crystal's bands, which is crude at 10²¹ per cm³. Phonon drag and polarons are left out, and whether the crystal can be so doped or so heated isn't calculated.", "The remaining notes are on the crystal's structure and ground state.", "The ground state's two gaps alone don't show whether spin–orbit coupling has inverted the bands.", "With spin–orbit coupling a gap in r²SCAN+rVV10 is usually too narrow, unless the bands are inverted, so it needn't be nearer the real one than the gap without."], "caution": "Some of these results are doubtful; see the notes after them.", "values": {"net_doping_per_cm3": [1e+18, 1e+19, 1e+20, 1e+21], "seebeck_coefficient_microvolt_per_K": {"300 K": [-194, -170, -114, -39], "600 K": [17, -104, -178, null], "900 K": [-7, -33, -169, null]}, "seebeck_coefficient_with_scattering_by_density_of_states_microvolt_per_K": {"300 K": [-185, -63, 11, 11], "600 K": [-69, -87, -36, 5], "900 K": [-38, -44, -58, null]}, "seebeck_coefficient_by_axis_microvolt_per_K": {"a": {"300 K": [-223, -164, -110, -34], "600 K": [-29, -136, -175, -69], "900 K": [-37, -61, -175, -103]}, "c": {"300 K": [240, -326, -152, null], "600 K": [214, null, null, null], "900 K": [null, null, null, null]}}, "conductivity_over_relaxation_time_1e18_per_ohm_m_s": {"300 K": [0.22, 1.4, 8.6, null], "600 K": [1.7, 1.9, 7.6, null], "900 K": [5.1, 5.1, 7.7, null]}, "conductivity_over_relaxation_time_by_axis_1e18_per_ohm_m_s": {"a": {"300 K": [0.3, 2.0, 11, 63], "600 K": [2.1, 2.4, 10, 60], "900 K": [6.1, 6.2, 10, 54]}, "c": {"300 K": [0.04, 0.14, 2.7, null], "600 K": [0.97, 0.79, 2.4, null], "900 K": [null, null, null, null]}}, "undoped_seebeck_coefficient_microvolt_per_K": {"300 K": 70, "600 K": 33, "900 K": -4}, "undoped_seebeck_coefficient_with_scattering_by_density_of_states_microvolt_per_K": {"300 K": -159, "600 K": -65, "900 K": -38}, "undoped_seebeck_coefficient_by_axis_microvolt_per_K": {"a": {"300 K": -8, "600 K": -14, "900 K": -34}, "c": {"300 K": 443, "600 K": 223, "900 K": null}}, "undoped_conductivity_over_relaxation_time_1e18_per_ohm_m_s": {"300 K": 0.15, "600 K": 1.7, "900 K": 5.1}, "undoped_conductivity_over_relaxation_time_by_axis_1e18_per_ohm_m_s": {"a": {"300 K": 0.19, "600 K": 2.0, "900 K": 6.1}, "c": {"300 K": 0.079, "600 K": 1.0, "900 K": null}}, "undoped_carriers_of_each_sign_per_cm3": {"300 K": 4.4e+17, "600 K": 8.8e+18, "900 K": 3.9e+19}, "fermi_level_above_the_conduction_band_bottom_eV": {"300 K": [-0.02, 0.05, 0.16, 0.38], "600 K": [-0.03, 0.0, 0.12, 0.35], "900 K": [-0.02, -0.01, 0.07, 0.32]}, "conductivity_mass_in_electron_masses": {"300 K": [0.17, 0.21, 0.33, null], "600 K": [0.3, 0.31, 0.38, null], "900 K": [0.43, 0.43, 0.46, null]}, "seebeck_mass_in_electron_masses": {"300 K": [0.26, 0.34, 0.91, 1.3], "600 K": [0.64, 0.67, 0.9, null], "900 K": [0.95, 0.95, 1.0, null]}, "highest_power_factor_over_relaxation_time_1e10_W_per_m_K2_s": {"300 K": null, "600 K": null, "900 K": null}, "doping_at_that_power_factor_per_cm3": {"300 K": null, "600 K": null, "900 K": null}, "seebeck_coefficient_at_that_power_factor_microvolt_per_K": {"300 K": null, "600 K": null, "900 K": null}, "with_a_coefficient_of_at_least_100_microvolt_per_K": {"highest_power_factor_over_relaxation_time_1e10_W_per_m_K2_s": {"600 K": null}, "doping_at_that_power_factor_per_cm3": {"600 K": null}, "seebeck_coefficient_at_that_power_factor_microvolt_per_K": {"600 K": null}}, "gap_of_these_bands_eV": 0.13}, "structure": {"cell": {"a": 4.076, "c": 23.176}, "sites": [["Ge", "1a", 0, 0, 0], ["As", "2d", "1/3", "2/3", 0.1556], ["As", "2d", "1/3", "2/3", 0.421], ["Te", "1b", 0, 0, 0.5], ["Te", "2c", 0, 0, 0.223], ["Te", "2d", "1/3", "2/3", 0.6472], ["Te", "2d", "1/3", "2/3", 0.9247]], "relaxed_in": "r²SCAN+rVV10", "starting_structure": "a calculated one from the Materials Project"}, "ground_state": {"method": "r²SCAN+rVV10", "program": "dft", "energy_above_hull_meV_per_atom": 21, "magnetic_order": "none"}, "notes_on_the_results": {"notes": ["The undoped crystal's own electrons and holes change the coefficient by 10 μV/K or more up to 10¹⁸ per cm³ at 300 K, up to 10¹⁹ at 600 K and up to 10²⁰ at 900 K, and the second set's often at heavier doping and lower temperature too. Those values, of which some even have their sign reversed, hang on the gap, and on giving electrons and holes the same relaxation time. r²SCAN usually makes a gap too narrow.", "The bands have a gap of 0.13 eV, against a gap of 0.33 eV without spin–orbit coupling. A narrow gap or an overlap can change much with the method, and these results with it.", "The sums count the calculated bands' states within 1.2 eV of the band edges, with BoltzTraP2's limit on the Fermi function's argument (fd._FD_XMAX) set to 60. For the second set, our script finds the mean squared velocity at each energy in bins of 0.005 meV, on up to eight randomly shifted k-meshes.", "BoltzTraP2 interpolated the bands from 1,394 k-points that symmetry leaves distinct, and misses further points near the edges by about 2 meV. The crystal's lattice planes lie up to 23.2 Å apart, so each k-point near a band edge was put on a line of 16 across the zone, at right angles to those planes. As a check, the sums were repeated with lines of half as many, and with a Fourier series that is smoother from one line to the next, and on a coarser mesh of the interpolated bands, each time with other random shifts. That changes the given tables of Seebeck coefficients and conductivities by 5% or less, with a coefficient's size taken as at least 86 μV/K and at most 500. Any that it changes by over 5%, or doesn't give, is null, as is an axis's coefficient wherever its conductivity is. So is any mass or power factor that rests on one, or itself changes by over 10%, or whose best doping isn't settled.", "The undoped values hang on the gap, and the coefficient above all on the assumption that electrons and holes have the same relaxation time. At 300 and 600 K the two sets disagree even in its sign, so the bands alone don't settle it.", "The remaining notes are on the crystal's structure and ground state.", "In r²SCAN+rVV10, a gap as narrow as this crystal's is often half the real one, or less."]}, "run_times": {"this_property": ["r²SCAN single point, 2 runs (12 atoms): 7 s (36 k-points) and 11 s (144 k-points) on 4 vCPUs (AMD EPYC).", "r²SCAN single point with band energies, 4 runs (12 atoms, 144 k-points): from 9 s (bands at 85 k-points) to 16 s (bands at 107 k-points) on 16 vCPUs (AMD EPYC), summing to 51 s.", "r²SCAN single point with band energies (12 atoms, 144 k-points, bands at 29 k-points): 12 s on 4 vCPUs (AMD EPYC).", "r²SCAN+SOC single point with band energies, 10 runs (12 atoms, 98 k-points): from 19 s (bands at 19 k-points) to 4.8 min (bands at 192 k-points) on 16 vCPUs, summing to 20 min.", "BoltzTraP2, band interpolation and Boltzmann transport, 4 runs (12 atoms, 14 bands): from 42 s (702 irreducible k-points) to 95 s (1,394 irreducible k-points) on 4 vCPUs (AMD EPYC), summing to 5.2 min.", "Together these used 5.9 vCPU-hours."]}}